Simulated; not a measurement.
{"formula": "Ca5Ag2Sn5", "space_group": "C2/m", "property": "plasma frequency and Fermi velocity", "method": {"name": "r²SCAN", "program": "The DFT code and BoltzTraP2 26.3.1", "known_error": "In our tests on 28 metals, its plasma frequencies missed the measured ones by 13% in the median and were mostly too high, most of all in the magnets Fe and FeSn, at 1.7 and 2.6 times the measured."}, "notes": ["BoltzTraP2 interpolated the bands from 518 irreducible k-points. The sums over the Fermi surface are at 300 K, without spin–orbit coupling. The plasma frequency is Drude's, unscreened. All electrons are taken to have one mean free path λ, which isn't calculated. Correlations that make electrons heavier are left out.", "The remaining notes are on the crystal's structure and ground state.", "The crystal's structure is within 0.1 Å of space group Immm."], "caution": "The crystal's structure or ground state is in some doubt; see the notes after the results.", "values": {"plasma_frequency_eV": 3.41, "rms_fermi_velocity_1e5_m_per_s": 5.53, "resistivity_times_mean_free_path_1e-16_ohm_m2": 25.2, "lowest_plasma_frequency_eV": 3.35, "highest_plasma_frequency_eV": 3.53, "resistivity_times_mean_free_path_along_best_axis_1e-16_ohm_m2": 23.9, "resistivity_times_mean_free_path_along_worst_axis_1e-16_ohm_m2": 26.7}, "structure": {"cell": {"a": 16.706, "b": 4.828, "c": 10.016, "beta": 126.74}, "sites": [["Ca", "2a", 0, 0, 0], ["Ca", "4i", 0.1445, 0, 0.4521], ["Ca", "4i", 0.1456, 0, 0.8383], ["Ag", "4i", 0.3402, 0, 0.8392], ["Sn", "2d", 0, 0.5, 0.5], ["Sn", "4i", 0.2644, 0, 0.2647], ["Sn", "4i", 0.4992, 0, 0.197]], "relaxed_in": "r²SCAN", "starting_structure": "a calculated one from the Alexandria database"}, "ground_state": {"method": "r²SCAN", "program": "dft", "energy_above_hull_meV_per_atom": 69, "magnetic_order": "none"}, "notes_on_the_results": {"notes": ["The plasma frequency is 3.53 eV at 8° from the normal to the bc plane, 3.36 along b and 3.35 at 8° from c, with a root mean square of 3.41. On their own k-mesh, these sums have 0.39 states per eV and atom at the Fermi level.", "The resistivity times λ is 23.9 × 10⁻¹⁶ Ω m² along b, 25.2 at 6° from the normal to the bc plane and 26.7 at 6° from c, with a harmonic mean of 25.2.", "The remaining notes are on the crystal's structure and ground state.", "The crystal's relaxation moved far from the starting structure."]}, "run_times": {"this_property": ["r²SCAN single point with band energies, 5 runs (12 atoms, 135 k-points): from 22 s (bands at 184 k-points) to 56 s (bands at 320 k-points) on 16 vCPUs (AMD EPYC), summing to 2.9 min.", "BoltzTraP2, band interpolation and Boltzmann transport, 3 runs (12 atoms): from 4 s (6 bands, 72 irreducible k-points) to 6 s (7 bands, 518 irreducible k-points) on 4 vCPUs (AMD EPYC), summing to 15 s.", "Together these used 47 vCPU-minutes."]}}